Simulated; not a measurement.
{"step": "IrCp(CO)2* → Ir(cyclo[CCHCHCHCH])(CO)2* + H*", "abbreviations": {"Cp": "cyclopentadienyl, C5H5"}, "face": "Ir(111)", "about": "Part of a network of reactions for the thermal atomic layer deposition of Ir on itself. The slab was cut from the crystal at rev-vdW-DF2's lattice (a = 3.859 Å), and is 11.1 Å thick, with its lowest 67% of atoms held. In rev-vdW-DF2's tests of this slab with Cl, CO and an adatom, a finer k-mesh than the energies' moved an energy of adsorption by up to 0.02 eV (1.0%), a wider cell (where the site was the same) by 0.05 eV (2.3%), and more held layers by 0.06 eV (2.9%), where the percentages are of those energies' mean size.", "method": "Plane-wave PAW DFT in our DFT code. rev-vdW-DF2 made the structures and vibrations, from starts that learned potentials proposed, and r²SCAN+rVV10, optB88-vdW and RPBE are single points on those structures. optB88-vdW is close kin to rev-vdW-DF2, so their agreement shows little, and RPBE has no dispersion, so it binds large fragments too weakly. A star marks what is adsorbed. Each fragment is alone in its cell on a clean face, where a film that grows is crowded and rough. Energies are electronic, with no zero-point energy unless they say so. The slab is Ir150, with its lowest 100 atoms held, in a cell of 1.61 nm² by 30 Å, with a dipole correction. Its k-mesh is 2×2 shifted for structures and 3×3 shifted for energies, which are extrapolated from a Gaussian smearing of 0.2 eV. Each energy had a search for lower electronic states. rev-vdW-DF2's also tested for a magnet, and the other methods have spin only where it found one. Wavenumbers are with the slab held still, so by the reduced mass the stretch of a bond to one of its atoms is too low, by up to about half where that atom is much the lighter. Reactants and products are each at their lowest found, and apart, from runs that aren't among those timed here. For a metal complex that any cycle doses, a whole silane, H2, O2, O3 and N2O, that is only among the forms in which it lands from the gas. Free molecules and solids were relaxed in rev-vdW-DF2 too, in cells and meshes of their own, and each method has one cutoff for them and the slab. Atoms count as bonded within 1.22 times the sum of their covalent radii plus 0.1 Å, and hollows of different stacking aren't told apart.", "search": "The learned potential PET-MAD began 18 scans and 40 guesses with the bonds half made, and refined the lowest, which it also tried at 24 other places. Another learned potential climbed from 32 copies of the lowest tops. DFT tried 1 of the lowest paths, and a lower one may exist. Moves between sites and conformers are taken to be faster than the step. One calculator jumped between all these structures, which is the likely cause of any warning on its trajectory's energy.", "known_errors": ["Against 15 barriers of small molecules on Ru, Rh, Ir and NiAl, derived from measurements (three are those of functionals that match molecular beams, one of them RPBE), the mean absolute error was 0.41 eV (46% of the mean size) in rev-vdW-DF2, 0.50 (55%) in r²SCAN+rVV10, 0.35 (39%) in optB88-vdW and 0.16 (18%) in RPBE. On average rev-vdW-DF2 put the 7 from the gas 0.56 eV (77%) too low, the 5 splittings on the surface 0.29 eV (31%) too low and the 3 recombinations 0.28 eV (22%) too high. In rev-vdW-DF2, 29 differences between them of over 0.2 eV (0.87 on average) were 58% off, and 86% had the right sign. So rev-vdW-DF2 missed our pass mark (0.2 eV and 25%, with differences under 50% off and 85% right in sign). RPBE met it. Trends between faces are barely tested. No measured case had a halogen, a precursor or a large ligand, or was on Mo or a silicide.", "In all 26 whole reactions that were checked against tabulated enthalpies (of metal halides, carbonyls and RuO₄), all four methods put the way from the gaseous precursor to the film too far uphill, by a mean 1.6 to 1.9 eV a molecule (47% to 57% of the mean size). Their spread doesn't show this error, and how it's shared among the steps is unknown.", "A random 162 steps were searched again on PET-MAD alone, about three times as hard and from another seed. In rev-vdW-DF2 its top was over 0.1 eV lower (about 14% of a typical barrier) in 24, and that much higher in 11. Only 10 of the lower ones were converged saddles that lead to the products, and those were at most 0.5 eV lower.", "As a test of the program alone, VASP made r²SCAN+rVV10 single points on the same structures for 1099 steps of smaller fragments without spin. Its barriers differed from our DFT code's by a mean 0.004 eV (0.6% of their mean size), and by at most 0.03."], "outcome": "The top is a saddle that was converged on DFT's forces, with a negative curvature along its mode. DFT relaxations from its two sides gave the structures before and after it. Those could stop at 0.05 eV/Å, so either may be a shelf and no true minimum.", "top_above_the_reactants_eV": {"rev-vdW-DF2": 0.69, "r²SCAN+rVV10": 0.62, "optB88-vdW": 0.8, "RPBE": 0.69, "range": "0.18 eV, 26% of their mean size (0.18 eV without RPBE)"}, "top_above_the_free_molecule_eV": {"rev-vdW-DF2": -2.86, "r²SCAN+rVV10": -3.46, "optB88-vdW": -2.65, "RPBE": -0.68, "range": "2.78 eV, 115% of their mean size (0.81 eV without RPBE)", "signs": "agree"}, "reaction_energy_eV": {"rev-vdW-DF2": -0.34, "r²SCAN+rVV10": -0.44, "optB88-vdW": -0.29, "RPBE": -0.31, "range": "0.15 eV, 43% of their mean size (0.15 eV without RPBE)", "signs": "agree"}, "rates": {"about": "By transition-state theory, at kT/h over the highest in free energy of the top and the two sides, with no tunnelling, diffusion or count of equivalent paths. Where two fragments meet, a constant is per site, and is to be multiplied by both coverages. The adsorbate's atoms vibrate harmonically on a rigid slab, with imaginary modes and those under 50 cm⁻¹ raised to that, which understates the entropy of what is loosely bound.", "°C": [200, 300, 400], "forward": {"rev-vdW-DF2_zero_point_change_to_the_top_eV": -0.14, "rev-vdW-DF2_prefactor_over_the_top_at_300_°C_per_s": "1.2e+13", "log10_rate_constant_per_s": {"rev-vdW-DF2": [7.1, 8.2, 9.0], "r²SCAN+rVV10": [7.9, 8.9, 9.6], "optB88-vdW": [5.9, 7.2, 8.2], "RPBE": [7.2, 8.3, 9.1], "range": [2.0, 1.7, 1.4], "range_without_RPBE": [2.0, 1.7, 1.4]}}, "backward": {"rev-vdW-DF2_zero_point_change_to_the_top_eV": -0.02, "rev-vdW-DF2_prefactor_over_the_top_at_300_°C_per_s": "4.2e+12", "log10_rate_constant_per_s": {"rev-vdW-DF2": [1.9, 3.8, 5.1], "r²SCAN+rVV10": [1.6, 3.5, 4.9], "optB88-vdW": [1.3, 3.3, 4.7], "RPBE": [2.3, 4.1, 5.4], "range": [1.0, 0.8, 0.7], "range_without_RPBE": [0.6, 0.5, 0.4]}}, "from_the_gas": {"about": "Of an ideal gas that is trapped at every collision, and then either leaves or takes this step, on 15 sites a nm².", "collisions_per_site_and_s_at_10_Pa": [4600.0, 4100.0, 3800.0], "log10_chance_per_collision": {"rev-vdW-DF2": [0.0, 0.0, 0.0], "r²SCAN+rVV10": [0.0, 0.0, 0.0], "optB88-vdW": [0.0, 0.0, 0.0], "RPBE": [0.0, 0.0, -0.3], "range": [0.0, 0.0, 0.3], "range_without_RPBE": [0.0, 0.0, 0.0]}}}, "in_rev-vdW-DF2": {"apart": {"IrCp(CO)2*": "Ir to 3 Ir; C to 1 Ir (×5)", "Ir(cyclo[CCHCHCHCH])(CO)2*": "Ir to 3 Ir; C to 1 Ir (×6)", "H*": "H to 1 Ir"}, "along_the_path": {"before": {"eV_against_the_top_on_the_structures_mesh": -0.1, "parting_C4–H5_Å": 1.16, "bonded": "Ir to 3 Ir; C to 1 Ir (×3); C to 2 Ir; H to 1 Ir"}, "top": {"eV_against_the_top_on_the_structures_mesh": 0.0, "parting_C4–H5_Å": 1.44, "bonded": "Ir to 3 Ir; C to 1 Ir (×3); C to 2 Ir; H to 1 Ir"}, "after": {"eV_against_the_top_on_the_structures_mesh": -0.48, "parting_C4–H5_Å": 2.61, "bonded": "Ir to 3 Ir; C to 1 Ir (×3); C to 2 Ir; H to 2 Ir"}}, "at_the_top": {"bonds_to_the_slab_Å": {"Ir1–Ir(s)": [2.56, 2.68, 2.83], "C2–Ir(s)": [2.16], "C4–Ir(s)": [2.07, 2.28], "H5–Ir(s)": [1.68], "C6–Ir(s)": [2.34], "C14–Ir(s)": [2.0]}, "own_bonds_Å": {"C2–C4": 1.49, "C4–C6": 1.44, "Ir1–C8": 2.12, "C6–C8": 1.47, "Ir1–C10": 2.17, "C2–C10": 1.5, "C8–C10": 1.46, "Ir1–C12": 1.85, "C12–O13": 1.16, "Ir1–C14": 2.09, "C14–O15": 1.18}, "bader_charge_e": -0.12, "bader_charges_e": {"Ir1": 0.46, "C2": -0.09, "C4": -0.2, "C6": -0.07, "C8": -0.09, "C10": -0.09, "C12": 0.95, "O13": -1.09, "C14": 0.84, "O15": -1.08}, "work_function_eV": {"clean": 5.75, "with_it": 5.17}, "d_band_centre_of_the_bonded_atoms_when_clean_eV": -2.13, "largest_move_of_a_slab_atom_Å": 0.25, "wavenumbers_cm-1": "711i 50 65 67 69 90 147 155 213 220 281 302 360 390 406 434 449 476 508 518 536 586 611 754 779 799 832 851 919 949 967 1000 1039 1145 1200 1265 1282 1329 1813 1877 1989 2984 3083 3093 3102", "structure_Å": "Ir1 0.00 0.00 2.20; C2 -3.04 -0.59 2.17; H3 -3.92 -1.10 2.57; C4 -3.21 0.84 1.77; H5 -4.56 1.35 1.80; C6 -2.26 1.66 2.46; H7 -2.35 2.75 2.57; C8 -1.53 0.82 3.42; H9 -1.18 1.21 4.38; C10 -1.88 -0.56 3.13; H11 -1.79 -1.36 3.88; C12 0.97 -0.98 3.43; O13 1.58 -1.64 4.17; C14 1.26 1.67 2.17; O15 1.69 2.37 3.01; Ir(s) -0.25 -1.20 -0.04; Ir(s) -1.59 1.30 0.25; Ir(s) 1.18 1.33 0.21; Ir(s) -2.96 -1.17 0.10; Ir(s) -4.38 1.28 0.13"}}, "notes": ["Whatever has over nine atoms other than H is in a wider cell than the rest. Each energy is taken against its own cell's clean slab."], "doubts": ["Some of these results are doubtful; see the notes after them."], "notes_on_the_results": {"doubts": ["IrCp(CO)2* has a ring that lies on the slab, and holds its Ir by only one carbon, so it's well on the way to splitting.", "Ir(cyclo[CCHCHCHCH])(CO)2* has a ring that lies on the slab, and holds its Ir by only one carbon, so it's well on the way to splitting."]}, "run_times": ["a search for a fragment's poses with the learned potential PET-MAD (165 atoms): 2,507 s on 16 vCPUs (AMD EPYC).", "a search for a step's saddles with the learned potential PET-MAD (165 atoms): 1,190 s on 16 vCPUs (AMD EPYC).", "rev-vdW-DF2 search for a saddle and its ends in our DFT code, with the learned potential PET-MAD choosing the steps (165 atoms): 2,352 s on 16 vCPUs (AMD EPYC).", "rev-vdW-DF2 relaxation of a slab in our DFT code (150 atoms): 177 s on 16 vCPUs (AMD EPYC).", "a run of our DFT code that needed more memory, 2 runs (150 to 165 atoms): 260 to 353 s each on 16 vCPUs (AMD EPYC).", "rev-vdW-DF2 single point on a slab in our DFT code, with a search for lower electronic states, 2 runs (150 to 165 atoms): 962 to 1,162 s each on 32 vCPUs (AMD EPYC).", "r²SCAN+rVV10 single point on a slab in our DFT code, with a search for lower electronic states, 2 runs (150 to 165 atoms): 475 to 977 s each on 16 vCPUs (AMD EPYC).", "optB88-vdW single point on a slab in our DFT code, with a search for lower electronic states, 2 runs (150 to 165 atoms): 189 to 306 s each on 16 vCPUs (AMD EPYC).", "RPBE single point on a slab in our DFT code, with a search for lower electronic states, 2 runs (150 to 165 atoms): 123 to 276 s each on 16 vCPUs (AMD EPYC).", "rev-vdW-DF2 single point on a slab in our DFT code, with a search for lower electronic states (150 atoms): 111 s on 16 vCPUs (AMD EPYC).", "searches for saddles and their ends with a learned potential, and not DFT (165 atoms): 17 s on one shared H100.", "rev-vdW-DF2 force constants of an adsorbate by finite differences in our DFT code, 3 runs (165 atoms): 2,334 to 2,530 s each on 16 vCPUs (AMD EPYC)."]}